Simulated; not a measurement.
{"formula": "MgV2O6", "space_group": "C2/m", "property": "point defect", "of": {"defect": "interstitial H"}, "method": {"name": "HSE06 supercell at one k-point, with the atoms held where r²SCAN left them after a search in PBEsol, and corrected for its size", "program": "VASP 6.6.1, with our DFT code for the band gap and the permittivities, and pydefect 0.10.1 for the correction", "known_error": "This sort of defect wasn't checked systematically, but donors' levels deeper than 0.1 eV were 0.3 eV from measured ones on average, and anion vacancies' 0.5 eV."}, "notes": ["Charges from +1 to −1 were calculated, in a supercell of 72 atoms whose images lie 9.7 Å apart. There, at one mean-value k-point, away from Γ, VASP relaxed eleven defect structures with PBEsol, and then, with r²SCAN, the best at each charge that the defect held. A relaxation stops, often at its first step in the second functional, once it is predicted to gain under 4 meV more in the first or 8 meV in the second, and that gain is counted. One that runs out of steps may have up to 50 meV left. The size correction (after Kumagai and Oba) uses a static permittivity of 8.1 to 19.4 by axis.", "Only its likeliest places were calculated, so a lower one may have been missed. Only the nearest neighbours are listed, so longer bonds may be left out.", "In such a compound of V, HSE06's gap may be too wide as well as too narrow, and the levels' depths err with it.", "The remaining notes are on the crystal's structure and ground state.", "A real form can lie above another if it is made at high pressure or temperature. DFT can also misrank two forms, as r²SCAN puts rutile above anatase, and hcp Co above bcc.", "In our tests on thirteen oxides of pentavalent V, the gap in r²SCAN was from 13% narrower than the measured one to 30% wider, and more often wider."], "caution": "Some of these results are doubtful; see the notes after them.", "values": {"host_band_gap_eV": 4.16, "stable_charges": [1, 0], "transition_levels": [{"charges": "+1/0", "above_valence_band_eV": 2.31, "below_conduction_band_eV": 1.85}]}, "structure": {"cell": {"a": 9.327, "b": 3.439, "c": 6.784, "beta": 111.58}, "sites": [["Mg", "2a", 0, 0, 0], ["V", "4i", 0.1952, 0, 0.6596], ["O", "4i", 0.0416, 0, 0.7267], ["O", "4i", 0.3085, 0, 0.4364], ["O", "4i", 0.3488, 0, 0.8853]], "relaxed_in": "r²SCAN", "starting_structure": "a measured one from the Crystallography Open Database"}, "ground_state": {"method": "r²SCAN", "program": "our DFT code", "energy_above_hull_meV_per_atom": 13, "magnetic_order": "none"}, "notes_on_the_results": {"notes": ["VASP then ran HSE06 on two of the defect's structures and on the perfect cell, with the atoms held. Those are the states that were stable in r²SCAN or might become so, and the hybrid hasn't tested any other charge. The valence-band top is the perfect cell's highest level, moved by r²SCAN's step from its k-point to the true top, and the gap of 4.2 eV is HSE06's by our DFT code.", "As the Fermi level rises through the gap, the defect's charge goes from +1 to 0. (+1/0) lies 2.31 eV above the valence-band top and 1.85 eV below the conduction-band bottom. No negative state was found to be stable in the gap.", "Counting from the valence-band top, the study from r²SCAN's energies, in the same gap, has (+1/0) at 2.69 eV.", "At a charge of +1, it has 1 O at 0.99 Å. At a charge of 0, with one unpaired electron and 85% of the atoms' spin on one V, it has 1 O at 0.99 Å.", "At a charge of 0, HSE06 leaves a force of 0.8 eV/Å, net of any in the perfect cell, on an atom, so that state might gain up to some tenths of an eV by relaxing.", "The remaining notes are on the crystal's structure and ground state.", "The crystal lies 13 meV per atom above another structure of this formula, one built by analogy with a form of NiV₂O₆, in space group C2/c."]}, "run_times": {"this_property": ["Our DFT code, r²SCAN single point (9 atoms, 108 k-points): 7 s on 4 vCPUs (AMD EPYC).", "Our DFT code, HSE06 single point with band energies (9 atoms, 108 k-points, bands at 6 k-points): 45 s on 16 vCPUs (AMD EPYC).", "Our DFT code, r²SCAN single point with band energies (9 atoms, 240 k-points, bands at 4 k-points): 8 s on 4 vCPUs (AMD EPYC).", "Our DFT code, r²SCAN DFPT Γ-point phonons, permittivity and Born charges with their ground state (9 atoms, 108 k-points, 108-point k-mesh for the density and further k-points of its own for the field's response): 13 s on 16 vCPUs (AMD EPYC).", "pydefect, finite-size charge corrections, 12 runs: 2 to 3 s each on 4 vCPUs, summing to 27 s.", "Its runs, timed or not, include those on the perfect crystal, and the semilocal search for the defect's structures."]}}